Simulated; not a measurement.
{"formula": "NbCoRuZn", "space_group": "F-43m", "property": "surface energy and work function", "of": {"face": "(1 1 0)", "termination": "NbCoRuZn, with NbCoRuZn at 2.13 Å beneath it as cut"}, "method": {"name": "r²SCAN on a slab", "program": "dft", "known_error": "In our r²SCAN tests on four faces of Fe and Ni, work functions were 0.25 to 1.0 eV too low, and Fe's mean surface energy matched measurement; other magnets' are untested."}, "notes": ["The slab was started in the crystal's magnetic order, and no other was tried at the face.", "The surface stress is rough: in our test on one face of a metal, it went from 0.8 to 1.9 N/m with the mesh and the thickness.", "The moments are sizes, for each element's outermost atoms, however deep those lie. Each is within a sphere whose radius is about 0.4 of its atom's shortest bond, so a change in that bond at the face changes the value by that alone.", "The cut breaks 15.6 Co–Ru (3.02 Å), 15.6 Nb–Zn (3.02 Å), 7.8 Co–Zn (2.61 Å), 7.8 Nb–Co (2.61 Å), 7.8 Nb–Ru (2.61 Å) and 7.8 Ru–Zn (2.61 Å) bonds per nm², for the two new faces together.", "The slab is bare and stoichiometric. A learned potential (PET-OMat) chose its cut and starting positions, from which r²SCAN relaxed it. A reconstruction may have been missed, and no other thickness was tried.", "The remaining notes are on the crystal's structure and ground state.", "r²SCAN puts the magnetic metals Cr, Fe and Co too low in energy beside many of their compounds, so one that has been made can seem unstable, most of all where that element is among its competing phases.", "r²SCAN can give a metal moments that are too large, or that the real one lacks, and can choose the wrong order."], "values": {"surface_energy_J_per_m2": 2.36, "work_function_eV": 4.57, "tensile_surface_stress_averaged_over_directions_N_per_m": 2.9, "outer_atoms_move_out_from_slab_middle_A": {"Nb": -0.05, "Co": -0.08, "Ru": -0.02, "Zn": 0.18}, "moment_within_spheres_of_topmost_atoms_μB": {"Co": 1.58}, "their_moment_within_spheres_in_the_crystal_μB": {"Co": 0.95}}, "structure": {"cell": {"a": 6.033}, "sites": [["Nb", "4a", 0, 0, 0], ["Co", "4c", 0.25, 0.25, 0.25], ["Ru", "4d", 0.75, 0.75, 0.75], ["Zn", "4b", 0.5, 0.5, 0.5]], "relaxed_in": "r²SCAN", "starting_structure": "a calculated one from the Open Quantum Materials Database", "slab": {"atoms": 24, "thickness_A": 12.8, "surface_cell": {"a": 4.27, "b": 6.02, "gamma": 90.0}}}, "ground_state": {"method": "r²SCAN", "program": "dft", "energy_above_hull_meV_per_atom": 25, "magnetic_order": "antiferromagnetic"}, "run_times": {"this_property": ["The learned potential PET-OMat, first guess at the structure, which DFT may not use (8 atoms): 9 s on 4 vCPUs (AMD EPYC).", "The learned potential PET-OMat, screening and relaxations of candidate slabs, 3 runs (at most 96 atoms): from 30 s (1 face) to 76 s (8 faces) on 16 vCPUs, summing to 2.3 min.", "r²SCAN relaxation in a fixed cell, 6 runs (spin-polarised, cell with vacuum): from 46 s (16 atoms, 81 k-points, 5 steps) to 5.2 min (24 atoms, 45 k-points, 7 steps) on 16 vCPUs, summing to 19 min.", "r²SCAN single point, 10 runs (spin-polarised): from 34 s (8 atoms, 1,859 k-points) to 4.6 min (32 atoms, 81 k-points, cell with vacuum) on 16 vCPUs, summing to 23 min.", "Together these used 12 vCPU-hours.", "These runs were for 6 cuts of its faces together."]}}